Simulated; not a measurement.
{"formula": "C4HF3N2O", "space_group": "P2_1/c", "property": "relaxed structure and formation energy", "method": {"name": "r²SCAN+rVV10", "program": "dft", "known_error": "On molecular and organic crystals with hydrogen in our tests, none with a Hubbard U, it put 14 formation energies 0.1 eV per atom below their measured enthalpies, and made volumes 5% too small, on average. Its competing phases and elements may have used any of our builds. Put on one zero, their energies agreed within 0.13 meV per atom in nine of ten, but about one magnetic run in fifty ended in another state."}, "notes": ["The hull is built from a list of measured and predicted phases of these elements, in the same method. Most of those were relaxed by a learned potential and then loosely by DFT, which in a few left the potential's cell as it was.", "The cohesive energy is relative to free atoms, and not to free molecules.", "An organic compound can lie far above the hull and still keep, since its bonds change only over high barriers.", "The groups are judged by their atoms' distances, and leave out bonds to metals.", "A label such as C1 counts that element's sites, in the structure's order.", "The formation energy is relative to graphite, H₂ molecules, O₂ molecules, N₂ molecules and F₂ molecules.", "Our list of phases has no other structure of this formula, so none was compared.", "In a crystal of molecules, the gap in r²SCAN+rVV10 was typically 35 to 45% narrower than by G₀W₀ in our tests."], "values": {"formation_energy_eV_per_atom": -0.646, "energy_above_hull_meV_per_atom": 325, "cohesive_energy_eV_per_atom": 5.03, "band_gap_eV": 3.26, "gap_is_direct": true, "least_direct_gap_eV": 3.26, "density_g_per_cm3": 2.1, "volume_Å3_per_atom": 10.79, "magnetic_order": "none", "covalent_groups_of_non_metals_per_formula_unit": {"C4HF3N2O": 1}, "dimensions_of_bonding": 0, "is_polar": false, "nearest_neighbours_Å": {"H–N": 1.04, "C–O": 1.24, "C–N": 1.28, "C–F": 1.32}, "neighbours": {"C1 and C2": "1 F at 1.32 Å and 2 C at 1.35 to 1.44 Å", "C3": "1 N at 1.28 Å, 1 F at 1.33 Å and 1 C at 1.41 Å", "C4": "1 O at 1.24 Å, 1 N at 1.37 Å and 1 C at 1.44 Å", "H": "1 N at 1.04 Å, facing 1 O at 1.71 Å (N–H···O 175°)", "O": "1 C at 1.24 Å", "N1": "1 C at 1.28 Å and 1 N at 1.34 Å (C–N–N 117°)", "N2": "1 H at 1.04 Å, 1 N at 1.34 Å and 1 C at 1.37 Å (N–N–C 127°)", "F1, F2 and F3": "1 C at 1.32 to 1.33 Å"}, "lowest_mixture_of_other_formulas": [{"formula": "CF4", "space_group": "C2/c", "share_of_atoms": 0.276, "formation_energy_eV_per_atom": -2.036, "structure_is_from": "the Materials Project"}, {"formula": "C", "share_of_atoms": 0.263}, {"formula": "N2", "space_group": "P4_2/mnm", "share_of_atoms": 0.169, "formation_energy_eV_per_atom": -0.047, "structure_is_from": "the Materials Project"}, {"formula": "NH4(HF)3F", "space_group": "R3c", "share_of_atoms": 0.156, "formation_energy_eV_per_atom": -1.365, "structure_is_from": "the Materials Project"}, {"formula": "CO2", "space_group": "Pa-3", "share_of_atoms": 0.136, "formation_energy_eV_per_atom": -1.384, "structure_is_from": "the Materials Project"}], "energy_above_that_mixture_meV_per_atom": 325}, "measured": ["Measured at 120 K: a = 10.574 Å, b = 4.934 Å, c = 9.764 Å and β = 100.17° (Pattison et al., The Journal of Organic Chemistry, 2009; COD 4024673). The relaxed volume is 5.3% smaller. In the measured cell, the relaxed fractional coordinates put every atom but H within 0.07 Å of its measured place, and every H within 0.12 Å. A measured place of H is often rough, above all where it was found with X-rays, which hardly see H and put it too near the atom that it is bonded to.", "Measured: volume 11.40 Å³/atom (120 K, diffraction)."], "structure": {"cell": {"a": 10.381, "b": 4.783, "c": 9.694, "beta": 99.47}, "sites": [["C", "4e", 0.1572, 0.0526, 0.4476], ["C", "4e", 0.2003, 0.2197, 0.5582], ["C", "4e", 0.2387, 0.6712, 0.9219], ["C", "4e", 0.326, 0.1733, 0.6434], ["H", "4e", 0.4793, 0.6101, 0.163], ["O", "4e", 0.3693, 0.1779, 0.2449], ["N", "4e", 0.3498, 0.726, 0.9962], ["N", "4e", 0.3909, 0.5538, 0.1033], ["F", "4e", 0.0424, 0.0898, 0.3672], ["F", "4e", 0.1279, 0.0726, 0.093], ["F", "4e", 0.1946, 0.6576, 0.3169]], "relaxed_in": "r²SCAN+rVV10", "before_relaxation": {"source": "a measured one from the Crystallography Open Database", "space_group": "P2_1/c", "cell": {"a": 10.574, "b": 4.934, "c": 9.764, "beta": 100.17}, "sites": [["C", "4e", 0.1598, 0.0525, 0.4488], ["C", "4e", 0.2028, 0.2146, 0.5571], ["C", "4e", 0.2406, 0.6658, 0.924], ["C", "4e", 0.3275, 0.1701, 0.6441], ["H", "4e", 0.472, 0.6, 0.154], ["O", "4e", 0.37, 0.184, 0.2441], ["N", "4e", 0.3498, 0.7206, 0.9971], ["N", "4e", 0.391, 0.5487, 0.1053], ["F", "4e", 0.0465, 0.0869, 0.3674], ["F", "4e", 0.1323, 0.0802, 0.091], ["F", "4e", 0.1967, 0.6674, 0.3188]]}}, "notes_on_the_results": {"notes": ["DFT reaches this structure both by itself and after a learned potential has taken the relaxation's first steps. No distortion of lower symmetry was looked for, except any that an order of spins or orbitals brings, so the crystal may be unstable against one.", "Its volume ends 5% smaller than in the measured structure from which it began. The calculation leaves out thermal and zero-point expansion.", "The strongest bonds, judged by their lengths, form separate C₄HON₂F₃ groups, and the shortest contact between those is H–O at 1.71 Å. Between atoms other than H it is O–N at 2.74 Å.", "The relaxed crystal is itself among the listed phases, and the Materials Project or the COD lists a sample in its space group.", "No moments survive from a start with parallel spins.", "The band gap is direct, at the zone-boundary point k = (0, 0.5, 0). Here k is in the reciprocal axes of the conventional cell."]}, "run_times": {"relaxation_and_ground_state": ["The learned potential PET-MAD, first guess at the structure, which DFT may not use (44 atoms): 22 s on 4 vCPUs (AMD EPYC).", "r²SCAN+rVV10 single point, 2 runs (44 atoms, 24 k-points, spin-polarised): 9 to 12 s each on 16 vCPUs (AMD EPYC).", "r²SCAN+rVV10 relaxation, 5 runs (44 atoms): from 6 s (24 k-points, 2 steps) to 18 s (24 k-points, 14 steps) on 16 vCPUs (AMD EPYC), summing to 58 s.", "r²SCAN+rVV10 single point with band energies, 2 runs (44 atoms, 24 k-points): 8 s (bands at 13 k-points) and 14 s (bands at 57 k-points) on 16 vCPUs (AMD EPYC).", "Together these used 28 vCPU-minutes."]}}